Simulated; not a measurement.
{"formula": "SnS", "space_group": "Pnma", "property": "lattice thermal conductivity", "of": {"temperature_K": 300}, "method": {"name": "the phonons' Boltzmann equation with three-phonon, four-phonon and isotope scattering, and wave-like tunnelling between branches, on forces from r²SCAN+rVV10", "program": "The DFT code, phono3py 4.13 and FourPhonon 1.3, with our own scripts for the force constants", "known_error": "In our test of r²SCAN+rVV10 near 300 K on 14 crystals of layers or chains, and none of molecules, it was typically a factor of 1.4 from the measured value, and mostly too high."}, "notes": ["The conductivity is a mean over directions, for the perfect lattice as it is at 0 K, whether or not that survives to this temperature.", "The force constants were fitted to the forces in 140 randomly displaced supercells, with Born charges found by perturbation theory with r²SCAN.", "Across weak bonds the value is the least sure: in three layered crystals, other random supercells moved it by 11 to 24%, and the ratio of the best direction to the worst by up to 37%.", "The strongest bonds set the cubic forces' share, which says little of a loosely held atom.", "The carriers' medians are weighted by the heat that each mode carries, and that of the free path needn't be the product of the other two. These medians follow whichever modes still carry the heat, so more scattering can raise them.", "The carriers' speed along a direction is only its part that way, and the figures that name no direction are of the mean.", "Branches are counted from the lowest at each wavevector.", "The phonons' mesh has 1,309 wavevectors, and a listed mode's share of the heat is that of all its equivalent wavevectors together. The modes nearest Γ also stand for the longer waves that the mesh misses, so their shares, and those of the lowest frequencies, depend on the mesh.", "Tunnelling between branches is in the conductivity, and is left out of the shares of the heat and of the medians.", "Wavevectors q are in the reciprocal axes of the conventional cell.", "The values leave out spin–orbit coupling.", "The remaining notes are on the crystal's structure and ground state.", "A crystal with this formula and space group has been made, but this one began from another, predicted structure, and needn't have the same arrangement of atoms."], "caution": "The crystal's structure or ground state is in some doubt; see the notes after the results.", "structure": {"cell": {"a": 8.415, "b": 3.935, "c": 5.91}, "sites": [["Sn", "4c", 0.119, 0.25, 0.1781], ["S", "4c", 0.1735, 0.25, 0.618]], "relaxed_in": "r²SCAN+rVV10", "starting_structure": "a calculated one from the Alexandria database"}, "values": {"conductivity_W_per_m_K": 2.6, "conductivity_by_axis_W_per_m_K": {"a": 1.4, "b": 3.9, "c": 2.4}, "isotopically_pure_conductivity_W_per_m_K": 2.6, "conductivity_in_100_nm_grains_W_per_m_K": 2.0, "conductivity_by_axis_within_one_100_nm_grain_W_per_m_K": {"a": 1.1, "b": 3.2, "c": 1.7}, "frequency_below_which_heat_is_carried_in_100_nm_grains_cm-1": {"50%": 58, "90%": 186}, "percent_of_heat_by_the_lowest_three_branches_in_100_nm_grains": 46, "lattice_thermal_diffusivity_mm2_per_s": 1.6, "isochoric_heat_capacity_MJ_per_m3_K": 1.61, "heat_carriers": {"median_free_path_nm": 13, "median_speed_km_per_s": 1.5, "median_lifetime_ps": 8.9, "percent_of_heat_capacity_that_carries_half_the_heat": 3.2}, "heat_carriers_along_the_best_direction": {"median_speed_km_per_s": 1.2, "median_lifetime_ps": 8.4, "percent_of_heat_capacity_that_carries_half_the_heat": 3.3}, "heat_carriers_along_the_worst_direction": {"median_speed_km_per_s": 1.1, "median_lifetime_ps": 8.9, "percent_of_heat_capacity_that_carries_half_the_heat": 1.3}, "frequency_below_which_heat_is_carried_cm-1": {"50%": 49, "90%": 107}, "percent_of_heat_by_frequency_cm-1": {"0 to 25": 22, "25 to 50": 29, "50 to 75": 24, "75 to 100": 13, "100 to 125": 3, "125 to 150": 0, "150 to 175": 0, "175 to 200": 3, "200 to 225": 3, "over 225": 3}, "percent_of_heat_by_branch": {"1": 20, "2": 17, "3": 19, "4": 3, "5": 6, "6": 5, "7 to 24": 30}, "modes_that_carry_the_most_heat": [{"branch": 3, "at": "q = (0, 0, 1/11)", "equivalent_wavevectors": 2, "frequency_cm-1": 20, "speed_km_per_s": 3.9, "lifetime_ps": 82, "percent_of_heat": 3.0}, {"branch": 3, "at": "q = (0, 1/17, 1/11)", "equivalent_wavevectors": 4, "frequency_cm-1": 27, "speed_km_per_s": 3.7, "lifetime_ps": 33, "percent_of_heat": 1.9}, {"branch": 3, "at": "q = (0, 1/17, 0)", "equivalent_wavevectors": 2, "frequency_cm-1": 19, "speed_km_per_s": 3.8, "lifetime_ps": 54, "percent_of_heat": 1.9}, {"branch": 3, "at": "q = (1/7, 1/17, 1/11)", "equivalent_wavevectors": 8, "frequency_cm-1": 33, "speed_km_per_s": 3.4, "lifetime_ps": 16, "percent_of_heat": 1.5}, {"branch": 2, "at": "q = (0, 1/17, 1/11)", "equivalent_wavevectors": 4, "frequency_cm-1": 17, "speed_km_per_s": 2.2, "lifetime_ps": 68, "percent_of_heat": 1.4}, {"branch": 3, "at": "q = (1/7, 0, 1/11)", "equivalent_wavevectors": 4, "frequency_cm-1": 25, "speed_km_per_s": 3.4, "lifetime_ps": 26, "percent_of_heat": 1.3}, {"branch": 1, "at": "q = (0, 1/17, 0)", "equivalent_wavevectors": 2, "frequency_cm-1": 11, "speed_km_per_s": 2.2, "lifetime_ps": 110, "percent_of_heat": 1.3}, {"branch": 2, "at": "q = (0, 0, 1/11)", "equivalent_wavevectors": 2, "frequency_cm-1": 12, "speed_km_per_s": 2.2, "lifetime_ps": 100, "percent_of_heat": 1.2}], "heat_capacity_weighted_anharmonic_linewidth_percent_of_frequency": 2.1, "cubic_forces_at_classical_thermal_displacements_percent_of_harmonic": 22, "four_phonon_percent_of_heat_carrying_phonons_scattering": 12, "tunnelling_percent_of_conductivity": 5}, "measured": ["Measured: thermal conductivity 2.42 W/(m K) (single crystal, 300 K, light flash and DSC).", "Measured: thermal conductivity 3.03 W/(m K) (single crystal, 298 K, lattice part, before Se alloying).", "Measured: thermal conductivity 1.23 W/(m K) (polycrystal, 295 K, less the electrons' part, laser flash)."], "ground_state": {"method": "r²SCAN+rVV10", "program": "dft", "energy_above_hull_meV_per_atom": 11, "magnetic_order": "none"}, "notes_on_the_results": {"notes": ["The conductivity would be 15% higher without four-phonon scattering, and 4% lower in the relaxation-time approximation.", "Our own correction for the longest sound waves, which phono3py's mesh samples poorly, gives 8% of the conductivity.", "The grains' walls are taken to scatter every phonon. The conductivity in grains includes 0.13 W/(m K) of tunnelling, which was calculated again with the walls' scattering added to the modes' widths. The values by axis within one grain include tunnelling.", "Tunnelling isn't calculated again for the mean values without four-phonon scattering and with one isotope of each element, but is held at 0.13 W/(m K).", "By the fitted force constants, the lowest optical mode at Γ is 50 cm⁻¹, moving the atoms mostly along c, with 90% of its kinetic energy on Sn and 10% on S; and the lowest mode of the waves that double the cell, at q = (1/2, 0, 0), is 37 cm⁻¹, moving the atoms mostly along c, with 84% of its kinetic energy on Sn and 16% on S. Under 40 cm⁻¹ the fit can be off by tens of cm⁻¹, and can hide a weak instability. A mode can be low because its atoms are heavy, so these shares needn't show which atom is held most loosely.", "A separate calculation of its harmonic spectrum, by frozen waves, found no imaginary mode at its own wavevectors.", "The remaining notes are on the crystal's structure and ground state.", "The crystal lies 11 meV per atom above another structure of this formula, a measured one (COD 8104281) in space group Pnma too but with its atoms arranged differently.", "In r²SCAN+rVV10, a gap as narrow as this crystal's is often half the real one, or less."]}, "run_times": {"this_property": ["Drawing of randomly displaced supercells: 1 s on 4 vCPUs (AMD EPYC).", "r²SCAN+rVV10 single point, 110 runs: from 5 s (40 atoms, 6 k-points) to 20 s (40 atoms, 24 k-points) on 16 vCPUs (AMD EPYC), summing to 16 min.", "r²SCAN+rVV10 single point, 34 runs (24 atoms): from 13 s (10 k-points) to 17 s (12 k-points) on 4 vCPUs (AMD EPYC), summing to 8.4 min.", "r²SCAN DFPT permittivity and Born charges with their ground state (8 atoms, 120 k-points, 528-point k-mesh for the density and further k-points of its own for the field's response): 47 s on 16 vCPUs (AMD EPYC).", "phono3py and FourPhonon, phonon Boltzmann transport with three-phonon scattering and randomly sampled four-phonon processes, after a fit of force constants to given forces (8 atoms, 1,309 three-phonon q-points): 4.0 min on 16 vCPUs (AMD EPYC).", "Together these used 6.2 vCPU-hours."]}}